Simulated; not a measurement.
{"formula": "RbIn4Br5", "space_group": "I4/m", "property": "orbital make-up of the electronic states", "method": {"name": "r²SCAN+rVV10, with Löwdin's projections of the states", "program": "our DFT code", "known_error": "In our tests on 61 crystals, our DFT code and VASP agreed within 0.05 eV on a centre and 1 point on a share nine times in ten, but another choice of orbitals often changes a share by 10 to 60% of itself, and typically moves a centre by 0.1 eV, or by 0.3 for an early metal's d and 0.7 for a metal's p."}, "notes": ["Our DFT code projects the states on free atoms' orbitals, made orthogonal by Löwdin's method, and our own script averages over energy, so counts and shares are approximate.", "A shell's centre is the mean energy of the middle 80% of its filled states, over all its element's atoms, and its marks are the means around their 10% and 90% points. Its count includes its share of the bonds, so a formally empty shell has one too.", "Energies are from the valence-band top, and states are counted down to −17 eV. A shell may have gaps between its marks, so its centre is a mean and needn't be a level. Weight in a distant band can pull a mark far out, and the centre too.", "The shares of the highest filled and the lowest empty state are means over any states that are degenerate with them. Those within 0.3 eV can differ, since a flatter band nearby can outweigh that state.", "The rest of the states lies in shells that aren't named, such as most elements' outer s, or in no orbital, as between the atoms. Most metals' empty p shells aren't projected on, so their neighbours' counts and shares take in part of that weight.", "These states are calculated without spin–orbit coupling, which would split Br 4p, In 5p and Rb 4p.", "The remaining notes are on the crystal's structure and ground state.", "The gap of a halide in r²SCAN+rVV10 is typically 25 to 35% too narrow, by our tests."], "values": {"filled_shells": {"Rb 4p": {"electrons_per_atom": 6.0, "centre_eV": -10.84, "lower_mark_eV": -10.9, "upper_mark_eV": -10.8}, "In 5s": {"electrons_per_atom": 1.9, "centre_eV": -2.99, "lower_mark_eV": -5.0, "upper_mark_eV": -0.6}, "In 5p": {"electrons_per_atom": 0.8, "centre_eV": null, "lower_mark_eV": null, "upper_mark_eV": -1.8}, "Br 4p": {"electrons_per_atom": 5.4, "centre_eV": -2.95, "lower_mark_eV": -4.5, "upper_mark_eV": -1.5}}, "shares_within_0.3_eV_of_the_valence_band_top_percent": {"In 5s": 48, "Br 4p": 47, "In 5p": 3, "the rest": 2}, "shares_within_0.3_eV_of_the_conduction_band_bottom_percent": {"In 5p": 81, "Br 4p": 4, "In 5s": 1, "the rest": 14}, "shares_of_the_highest_filled_state_percent": {"In 5s": 50, "Br 4p": 48, "the rest": 2}, "shares_of_the_lowest_empty_state_percent": {"In 5p": 84, "Br 4p": 2, "the rest": 14}}, "structure": {"cell": {"a": 10.455, "c": 6.608}, "sites": [["Rb", "2a", 0, 0, 0], ["In", "8h", 0.2005, 0.3979, 0], ["Br", "2b", 0, 0, 0.5], ["Br", "8h", 0.0965, 0.6901, 0]], "relaxed_in": "r²SCAN+rVV10", "starting_structure": "a calculated one from the Alexandria database"}, "ground_state": {"method": "r²SCAN+rVV10", "program": "our DFT code", "energy_above_hull_meV_per_atom": 70, "magnetic_order": "none"}, "notes_on_the_results": {"notes": ["Part of In 5p lies far down, among the s bands, which pull its lower mark down to −15.1 eV, and can pull its centre too, which comes out at −4.67 eV, so neither is given as a value.", "The highest energy at which Rb 4p holds most of the states is −10.76 eV, and the next band begins 5.45 eV above that."]}, "run_times": {"this_property": ["Our DFT code, r²SCAN+rVV10 single point with density of states (10 atoms, 5×5×5 k-mesh, 10×10×10 k-mesh for the density of states): 37 s on 16 vCPUs (Intel Xeon)."]}}